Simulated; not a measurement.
{"formula": "C12H14N4O6Zn", "space_group": "P-1", "property": "effective masses", "method": {"name": "r²SCAN+rVV10 without spin–orbit coupling or phonons, as the bare bands' conductivity masses, averaged over each edge's carriers at 300 K", "program": "The DFT code and BoltzTraP2 26.3.1"}, "notes": ["A carrier's mass is the harmonic mean over directions.", "The distance to the next band is the least at one k-point, among the states within 0.1 eV of the edge.", "Coordinates of k are in the reciprocal axes of the conventional cell.", "The remaining notes are on the crystal's structure and ground state.", "In a crystal of molecules, the gap in r²SCAN+rVV10 was typically 35 to 45% narrower than by G₀W₀ in our tests."], "caution": "Some of these results are doubtful; see the notes after them.", "values": {"electron_mass_mₑ": 2.0, "electron_masses_by_direction_mₑ": {"at 20° from a": 1.0, "at 8° from [111]": 2.8, "at 25° from b": 4.9}, "electron_density_of_states_mass_mₑ": 2.2, "effective_density_of_conduction_states_at_300_K_per_cm3": 8e+19, "conduction_bottom_at": "zone-boundary point k = (0.5, −0.5, 0)", "distance_to_the_next_conduction_band_eV": 0.06, "hole_mass_mₑ": 4.7, "hole_masses_by_direction_mₑ": {"at 19° from c": 2.3, "at 7° from b": 5.9, "at 17° from the normal to the bc plane": 45}, "hole_density_of_states_mass_mₑ": 8.9, "effective_density_of_valence_states_at_300_K_per_cm3": 6.6e+20, "valence_top_at": "zone-boundary point k = (0.5, 0, 0)", "distance_to_the_next_valence_band_eV": 0.24}, "structure": {"cell": {"a": 5.028, "b": 6.298, "c": 12.137, "alpha": 105.06, "beta": 90.53, "gamma": 112.57}, "sites": [["Zn", "1a", 0, 0, 0], ["C", "2i", 0.0098, 0.1126, 0.784], ["C", "2i", 0.0516, 0.1138, 0.6711], ["C", "2i", 0.1474, 0.7513, 0.1435], ["C", "2i", 0.2241, 0.8457, 0.7677], ["C", "2i", 0.262, 0.8458, 0.6537], ["C", "2i", 0.3952, 0.692, 0.5817], ["O", "2i", 0.1751, 0.7722, 0.0424], ["O", "2i", 0.2441, 0.6348, 0.1884], ["O", "2i", 0.3957, 0.2938, 0.0725], ["N", "2i", 0.0997, 0.9782, 0.8312], ["N", "2i", 0.1759, 0.9815, 0.6062], ["H", "2i", 0.024, 0.7799, 0.3681], ["H", "2i", 0.2262, 0.5286, 0.5256], ["H", "2i", 0.2992, 0.7408, 0.808], ["H", "2i", 0.3707, 0.4448, 0.1071], ["H", "2i", 0.4646, 0.2136, 0.4734], ["H", "2i", 0.4382, 0.686, 0.9716], ["H", "2i", 0.5175, 0.6365, 0.635]], "relaxed_in": "r²SCAN+rVV10", "starting_structure": "a measured one from the Crystallography Open Database"}, "ground_state": {"method": "r²SCAN+rVV10", "program": "dft", "energy_above_hull_meV_per_atom": 177, "magnetic_order": "none"}, "notes_on_the_results": {"notes": ["The remaining notes are on the crystal's structure and ground state.", "Its volume ends 11% smaller than in the measured structure from which it began. The calculation leaves out thermal and zero-point expansion."], "on_the_method": {"known_error": "We have no test on crystals of molecules or on bands as narrow as its holes', whose masses depend strongly on the functional, and whose real carriers often hop as small polarons."}}, "run_times": {"this_property": ["r²SCAN+rVV10 single point with band energies, 5 runs (37 atoms, 30 k-points): from 11 s (bands at 85 k-points) to 34 s (bands at 320 k-points) on 16 vCPUs (AMD EPYC), summing to 98 s.", "BoltzTraP2, band interpolation and Boltzmann transport (37 atoms, 5 bands, 605 irreducible k-points): 6 s on 4 vCPUs (Intel Xeon).", "Together these used 27 vCPU-minutes."]}}